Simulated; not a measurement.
{"title": "A matched pair for the selective deposition of HfO₂: HfCl₄, with AcOH as the inhibitor, on W(110) and on SiO₂", "precursor": "HfCl₄ [hafnium tetrachloride]", "inhibitor": "AcOH [acetic acid]", "co-reactant": "H₂O [water]", "series": ["Selective deposition: HfCl₄ [hafnium tetrachloride], after AcOH [acetic acid], on two surfaces. The first is each member in turn, and the second is amorphous SiO₂ with 4.1 OH per nm²", "Selective deposition: each precursor, after AcOH [acetic acid], on two surfaces. The first is bare W(110), and the second is amorphous SiO₂ with 4.1 OH per nm²", "Selective deposition: HfCl₄ [hafnium tetrachloride], after each inhibitor, on two surfaces. The first is bare W(110), and the second is amorphous SiO₂ with 4.1 OH per nm²"], "method": "Plane-wave PAW DFT, on periodic slabs. Learned potentials quenched any glass and proposed the poses and paths, and r²SCAN+rVV10 refined the lowest, so it gives the structures, bond lengths and charges. The other functionals' energies are single points on those structures, with hybrids only where the slab has a gap. A lower pose or path may exist, and only a few sorts of first reaction were searched. On a layer those were up to three sorts at what is left of the surface, and one attack on the inhibitor.", "known_errors": "Such calculations failed our test of whether they predict a measured selectivity. A kinetic rule, which we fixed beforehand, turned their energies into a call of growth on one surface, on the other, or with no selectivity. It was right for 22 of 50 published cases (44%), where always saying “no selectivity” is right for 25. Of the 25 selective cases it got 6 and had 3 backwards, and it called 9 of the other 25 selective. Where all the functionals agreed it was right for 19 of 38. On 24 further cases it got 11, as does that same guess. This tests the slabs, the energies and that rule together, and says nothing of any one energy's accuracy. The simpler comparisons of rates that are given here weren't tested themselves, and neither they nor the methods' agreement should be read as a forecast of whether or where a film grows. Each surface is one small, ideal patch, which is taken to stay as it is. A rate is that of the most reactive site that was found, however scarce, so a face with few such sites can seem as reactive as one with many. Steps, grain boundaries, dirt, later reactions, the precursor's decomposition in the gas and the growth of nuclei are left out, so a ratio of first steps' rates isn't a film's selectivity. This method's transition states missed our check against measurements: r²SCAN+rVV10 put 18 of 19, mostly of small molecules on silicon and metals, lower against the gas than experiments do, and was off by 0.38 eV on average (76% of their mean size, or 3.7 decades in a rate at 250 °C), and rev-vdW-DF2 by 0.30 eV (59%). A second check judged r²SCAN+rVV10's mean errors by pass marks that we fixed beforehand. Its measurements are mostly of small molecules, and its desorptions mostly of weakly bound ones, near 200 K. The 55 free-energy barriers to desorption from metals were 22% off, mostly too high, which passes, but is no better than guessing one value for all (rev-vdW-DF2 was 30% off, mostly too low, and misses). Without Au and Ag r²SCAN+rVV10's error is 32%, which would miss. The 31 on bare oxides and graphite were 18% off, which passes (rev-vdW-DF2 was 29% off, and misses). The 20 prefactors of desorption were 1.5 decades off, mostly too high, which only just passes, but is no better than guessing one value for all. The 16 free-energy barriers to a first reaction on metals were 26% off, mostly too low, which misses (rev-vdW-DF2 was 26% off, mostly too low, and misses). The 14 free-energy barriers to a layer's decomposition on metals were 51% off, mostly too high, which misses, and is no better than guessing one value for all (rev-vdW-DF2 was 50% off, and misses). The worst was four times too high, in a perfect layer that left its fragments no free site, and 3 more layers gave no value. The 10 chances that a precursor reacts at a collision were 4.2 decades off, too high in 8, which misses, and is no better than guessing one value for all (rev-vdW-DF2 was 4.0 decades off, too high in 8, and misses). About half of those references are our estimates from the dose that saturates a face, whereas the calculation is for its best site. The 12 chances that H₂ or CH₄ reacts at a collision with a metal were 1.6 decades off, too high in 12, which passes (rev-vdW-DF2 was 1.0 decades off, too high in 10, and passes). The 43 full layers' densities were 27% off, which misses. On metals the outcome was right for 42 of 43 molecules that react on heating, and 18 of 27 that leave whole, which misses. Another 5 of its slowest cases hadn't ended. No rate was checked for a precursor of Mo, Ru or Hf, on a native oxide, or for any precursor on a layer. The SiO₂ slab isn't in its lowest form. The values here count from the slab as it was prepared, unless they say otherwise.", "definitions": "Energies are electronic ones, in eV, with no zero-point term. A binding energy, a top and a reaction energy count from the surface and the molecule apart, and are negative where they lie lower. A reaction's top is its highest saddle, or what stands in for one, and its products may lie higher still. Its barrier is that top above the whole molecule's bound state, as it's given. No barrier was searched between that state and the gas or a path's start, so the desorption barrier is taken as the binding's size. A reaction's values are those of the site where its path was followed, and its product may lie lower at another. A table of the fastest reaction's rates takes each method's own fastest at each temperature. But on a layer each reaction's way in from the gas was followed too, and gives the top where it's the harder step. A layer's loss counts from the intact layer, with any co-reactant apart. It's that of one of the better-held molecules, so a weaker one may go sooner, and the last ones later. A method that has no value for it is given r²SCAN+rVV10's in the fates. Those and the uptakes are a freshly dosed layer's, before any co-reactant. A star marks what is bound to the surface, and ·H a molecule or ligand that has taken up a hydrogen.", "rates": {"about": "Rates are by transition-state theory, from each named method's energies on r²SCAN+rVV10's structures, with a value for each temperature. The spread is the range of the methods' logarithms. rev-vdW-DF2 and optB88-vdW are close kin, so their agreement shows little. Gases are ideal, with their translation, rigid rotation, symmetry number and spin. Calculated vibrations are r²SCAN+rVV10's harmonic ones, of the whole molecule and of the surface's light atoms that it engages. A small imaginary one counts as real, and any under 50 cm⁻¹ is raised to that. Vibrations from the clean face are r²SCAN+rVV10's harmonic ones for the same sort of state without the inhibitor, so they leave out any entropy that crowding takes. Estimated vibrations come from a rule of ours, which turns a gas's rigid motions into soft vibrations and is fitted to calculated ones, so their prefactors are only typical ones. On 919 calculated states, most of them outside that fit, it misses the free energy's thermal part by 12% on average (about 13-fold in a rate at 280 °C), and by far more with bulky ligands, so it's shifted to match a like calculated state where there is one. Every site is taken to cover 0.2 nm², to match the calculated one, to ignore its neighbours and to trap each molecule that strikes it while it's empty. Desorption follows from that by detailed balance. “At once” marks a constant over kT/h, about 10¹³ s⁻¹, where this theory fails and no spread is given. A reaction's rate is how fast an unreacted site is converted for good, if that were its only reaction. A product can fall back until its by-product leaves, or until a further step uses it up, which is assumed to take a second. Only the time that a site spends unreacted is counted, so a rate can exceed that step's. A layer's group that leaves as a molecule counts as lost only once it's in the gas. An H atom that splits off an arriving molecule on a metal is assumed not to return. The rate includes the wait for a molecule, so it can't exceed the collisions, and methods that all reach that limit may still differ on the barrier. Tunnelling, other conformers and a weakly bound molecule's free gliding are left out, so the spread isn't the whole error. These are single steps on an ideal face, and not rates of growth.", "celsius": [150, 250, 350], "pressures_Pa": {"precursor": 10, "inhibitor": 100, "co-reactant": 100}}, "surfaces": {"W(110)": {"is": "bare W(110)", "work_function_eV": {"r²SCAN+rVV10": 4.99}}, "SiO₂": {"is": "amorphous SiO₂ with 4.1 OH per nm²", "note": "This is one patch of 1.5 nm² of one glass, whose sites differ from each other and from other patches'. It has strained small rings, and hollows about 5 Å deep.", "slab's_band_edges_from_the_vacuum_eV": {"r²SCAN+rVV10": {"highest_filled": -8.15, "lowest_empty": -1.93}, "HSE06-D3(BJ)": {"highest_filled": -9.09, "lowest_empty": -1.75}}}}, "precursor_on_the_clean_surfaces": {"W(110)": {"whole_molecule": {"held_by": "4 bonds between its Hf and the face's W and 3 bonds between its Cl and the face's W", "shortest_distances_Å": {"its Hf to the face's W": 2.76, "its Cl to the face's W": 2.51}, "its_most_stretched_bond": "Hf–Cl, by 10%", "bader_charge_of_the_bound_molecule_e": -0.65, "binding_energy_eV": {"r²SCAN+rVV10": -3.09, "rev-vdW-DF2": -2.74, "optB88-vdW": -2.7, "spread": "0.39 eV (13%)"}, "vibrations": "calculated", "desorption": {"log10_prefactor_per_second_at_250_C": 17.4, "log10_rate_constant_per_second": {"r²SCAN+rVV10": [-18.1, -11.3, -6.7], "rev-vdW-DF2": [-14.0, -8.0, -3.9], "optB88-vdW": [-13.5, -7.6, -3.6], "spread": [3.7, 3.1]}}}, "fastest_reaction_by_r²SCAN+rVV10_at_250_C": {"equation": "HfCl₄ → HfCl₃* + Cl*", "doubts": ["Some of these results are doubtful; see the notes after them."], "sort": "scission of its Hf–Cl bond", "lengths_at_its_top_Å": {"Hf–Cl, parting": 3.27}, "bader_charge_of_the_gas's_atoms_at_its_end_e": -1.16, "reaction_energy_eV": {"rev-vdW-DF2": -2.66, "optB88-vdW": -2.48}, "vibrations": "calculated", "log10_prefactor_per_second_at_250_C": 12.2, "notes_on_the_results": {"doubts": ["By r²SCAN+rVV10 at 250 °C its product mostly falls back, so its rate rests on the assumed further step, and would be higher if that is quicker, as when its parts move apart on the metal or one of them desorbs."]}}}, "SiO₂": {"cell": "1.45 nm², 101 atoms before the gas, 1×1 k-points and 540 eV", "whole_molecule": {"held_by": "2 bonds between its Hf and the face's O and 2 hydrogen bonds between its Cl and the face's H", "shortest_distances_Å": {"its Hf to the face's O": 2.32, "its Cl to the face's H": 2.36}, "its_most_stretched_bond": "Hf–Cl, by 6%", "bader_charge_of_the_bound_molecule_e": -0.04, "binding_energy_eV": {"r²SCAN+rVV10": -1.32, "rev-vdW-DF2": -1.03, "optB88-vdW": -1.28, "HSE06-D3(BJ)": -1.36, "ωB97M-V": -1.44, "spread": "0.41 eV (31%)"}, "vibrations": "calculated", "desorption": {"log10_prefactor_per_second_at_250_C": 17.4, "log10_rate_constant_per_second": {"r²SCAN+rVV10": [3.0, 5.7, 7.6], "rev-vdW-DF2": [6.4, 8.5, 9.9], "optB88-vdW": [3.5, 6.2, 8.0], "HSE06-D3(BJ)": [2.5, 5.4, 7.3], "ωB97M-V": [1.6, 6.7]}}}, "fastest_reaction_by_r²SCAN+rVV10_at_250_C": {"equation": "O–H* + HfCl₄ → O–HfCl₃* + HCl", "sort": "exchange of its Cl with the face's O–H", "lengths_at_its_top_Å": {"O–H, parting": 1.39, "H–Cl, forming": 1.43, "Hf–O, forming": 2.1}, "reaction_energy_with_the_by_product_in_the_gas_eV": {"r²SCAN+rVV10": -0.56, "rev-vdW-DF2": -0.43, "optB88-vdW": -0.59, "HSE06-D3(BJ)": -0.66, "ωB97M-V": -0.67, "spread": "0.24 eV (43%)"}, "desorption_barrier_of_the_by_product_eV": {"r²SCAN+rVV10": 0.5, "rev-vdW-DF2": 0.4, "optB88-vdW": 0.49, "HSE06-D3(BJ)": 0.43, "ωB97M-V": 0.49, "spread": "0.10 eV (20%)"}, "vibrations": "calculated", "log10_prefactor_per_second_at_250_C": 12.5}}}, "inhibitor_on_the_clean_surfaces": {"W(110)": {"doubts": ["Some of these results are doubtful; see the notes after them."], "whole_molecule": {"held_by": "1 bond between its C and the face's W and 3 bonds between its O and the face's W", "shortest_distances_Å": {"its C to the face's W": 2.2, "its O to the face's W": 2.11}, "its_most_stretched_bond": "C–O, by 21%", "bader_charge_of_the_bound_molecule_e": -1.06, "binding_energy_eV": {"r²SCAN+rVV10": -2.12, "rev-vdW-DF2": -1.82, "optB88-vdW": -1.83, "spread": "0.30 eV (14%)"}, "vibrations": "calculated", "desorption": {"log10_prefactor_per_second_at_250_C": 18.9, "log10_rate_constant_per_second": {"r²SCAN+rVV10": [-5.9, -1.2, 2.0], "rev-vdW-DF2": [-2.4, 1.7, 4.5], "optB88-vdW": [-2.5, 1.6, 4.4], "spread": [3.5, 2.9, 2.5]}}}, "fastest_reaction_by_r²SCAN+rVV10_at_250_C": {"equation": "AcOH → OAc* + H*, by O–H scission", "sort": "scission of its O–H bond", "lengths_at_its_top_Å": {"O–H, parting": 1.28}, "bader_charge_of_the_gas's_atoms_at_its_end_e": -1.18, "reaction_energy_eV": {"r²SCAN+rVV10": -3.07, "rev-vdW-DF2": -2.72, "optB88-vdW": -2.76, "spread": "0.35 eV (11%)"}, "vibrations": "calculated and estimated", "log10_prefactor_per_second_at_250_C": 15.1}, "other_reactions": [{"equation": "AcOH → C₂H₃O₂* + H*, by C–H scission", "doubts": ["Some of these results are doubtful; see the notes after them."], "r²SCAN+rVV10": {"reaction_energy_eV": -2.24}, "notes_on_the_results": {"doubts": ["Its reaction energy is that of a lower form of the product, to which no way was calculated."]}}], "notes_on_the_results": {"doubts": ["The bound molecule has a bond far longer than in the gas (C–O, by 21%), so it's only loosely called whole."]}}, "SiO₂": {"cell": "1.45 nm², 101 atoms before the gas, 1×1 k-points and 540 eV", "whole_molecule": {"held_by": "2 hydrogen bonds between its O and the face's H and 1 hydrogen bond between its H and the face's O", "shortest_distances_Å": {"its O to the face's H": 1.74, "its H to the face's O": 1.82}, "bader_charge_of_the_bound_molecule_e": 0.03, "binding_energy_eV": {"r²SCAN+rVV10": -1.1, "rev-vdW-DF2": -1.05, "optB88-vdW": -1.18, "HSE06-D3(BJ)": -1.12, "ωB97M-V": -1.06, "spread": "0.13 eV (12%)"}, "vibrations": "calculated", "desorption": {"log10_prefactor_per_second_at_250_C": 17.8, "log10_rate_constant_per_second": {"r²SCAN+rVV10": [5.9, 8.2, 9.7], "rev-vdW-DF2": [6.5, 8.7, 10.1], "optB88-vdW": [4.9, 7.4, 9.0], "HSE06-D3(BJ)": [5.7, 8.0, 9.6], "ωB97M-V": [6.4, 8.6, 10.0], "spread": [1.6, 1.3, 1.1]}}}, "fastest_reaction_by_r²SCAN+rVV10_at_250_C": {"equation": "OH* + AcOH → OAc* + H₂O", "sort": "condensation of its O–H with the face's O–H group", "lengths_at_its_top_Å": {"O–H, parting": 1.17, "Si–O, parting": 1.78, "H–O, forming": 1.22, "Si–O, forming": 1.84}, "reaction_energy_with_the_by_product_in_the_gas_eV": {"r²SCAN+rVV10": 0.02, "rev-vdW-DF2": 0.08, "optB88-vdW": -0.01, "HSE06-D3(BJ)": 0.03, "ωB97M-V": -0.02, "spread": "0.10 eV"}, "the_same_with_the_product_settled_to_a_lower_form_which_the_rates_do_not_use_eV": {"r²SCAN+rVV10": -0.14, "rev-vdW-DF2": -0.14, "optB88-vdW": -0.2, "HSE06-D3(BJ)": -0.17, "ωB97M-V": -0.16, "spread": "0.06 eV (43%)"}, "desorption_barrier_of_the_by_product_eV": {"r²SCAN+rVV10": 0.55, "rev-vdW-DF2": 0.53, "optB88-vdW": 0.59, "HSE06-D3(BJ)": 0.54, "ωB97M-V": 0.48, "spread": "0.11 eV (20%)"}, "vibrations": "calculated", "log10_prefactor_per_second_at_250_C": 12.2}, "other_reactions": [{"equation": "AcOH → OAc* + H*, by O–H scission, opening one of the face's Si–O bonds", "doubts": ["Its top is the highest structure on the lowest way through all that DFT's search calculated, and may be no true saddle.", "Some of these results are doubtful; see the notes after them."], "r²SCAN+rVV10": {"reaction_energy_eV": -0.92}, "notes_on_the_results": {"doubts": ["At 250 °C its product mostly falls back.", "Its top has no imaginary vibration among the atoms that were moved, so it's very flat, or needs more of the face to move."]}}]}}, "inhibitor_layers": {"W(110)": {"molecules_in_the_cell": 11, "molecules_per_nm2": 7.4, "height_Å": 4.7, "bonds_to_the_face": {"O–W": {"for_each_molecule": 1.9, "mean_Å": 2.08}}, "share_of_the_face_hidden_from_above": 0.98, "widest_opening_from_above_Å": 0.5, "widest_opening_with_one_missing_Å": 0.9, "energy_of_adding_the_first_eV": {"r²SCAN+rVV10": -2.27, "rev-vdW-DF2": -2.1, "optB88-vdW": -2.2, "spread": "0.17 eV (7%)"}, "loss_by_heat": {"equation": "C₂H₃O₂* → C₂H₃O* + O*", "doubts": ["An acid's layer on a metal may also decompose by C–H scission, which wasn't searched, and so may go far sooner than this.", "Some of these results are doubtful; see the notes after them."], "reaction_energy_eV": {"r²SCAN+rVV10": 2.0, "rev-vdW-DF2": 1.94, "optB88-vdW": 1.96, "spread": "0.06 eV (3%)"}, "vibrations": "calculated and estimated", "log10_rate_of_crossing_its_top_per_molecule_per_second": {"r²SCAN+rVV10": [-12.4, -7.5, -4.1], "rev-vdW-DF2": [-11.5, -6.8, -3.5], "optB88-vdW": [-12.0, -7.2, -3.9], "spread": [0.9, 0.7, 0.6]}, "notes_on_the_results": {"doubts": ["By r²SCAN+rVV10 at 250 °C its product mostly falls back, so its rate of crossing is an upper limit on its decomposing by this path.", "In C₂H₃O₂* → C₂H₃O* + O* nothing was followed to the gas. Its products lie where the path ended, which may be far above their lowest places. So the molecule may decompose nearly as fast as it crosses that top.", "The layer is crowded, in that its weakest molecule gains 1.5 eV less than a lone one in r²SCAN+rVV10. Any one molecule's loss can relieve that, so a fast loss may only thin the layer."]}}, "loss_by_H₂O": {"equation": "C₂H₃O₂* + H₂O → AcOH + OH*", "doubts": ["Some of these results are doubtful; see the notes after them."], "reaction_energy_with_the_by_product_in_the_gas_eV": {"r²SCAN+rVV10": 1.15, "optB88-vdW": 1.14}, "the_same_with_the_product_settled_to_a_lower_form_which_the_rates_do_not_use_eV": {"r²SCAN+rVV10": 0.74, "rev-vdW-DF2": 0.55, "optB88-vdW": 0.64, "spread": "0.19 eV (26%)"}, "vibrations": "calculated", "log10_rate_per_molecule_per_second": {"r²SCAN+rVV10": [-23.5, -18.8, -15.6], "rev-vdW-DF2": [-25.2, -20.2, -16.8], "optB88-vdW": [-25.2, -20.1, -16.7], "spread": [1.7, 1.4, 1.2]}, "notes_on_the_results": {"doubts": ["Its saddle is DFT's version of a proposed path's top, and wasn't joined to the reactants and the product, so a higher one may lie on the way.", "The layer is crowded, in that its weakest molecule gains 1.5 eV less than a lone one in r²SCAN+rVV10. Any one molecule's loss can relieve that, so a fast loss may only thin the layer."]}}}, "SiO₂": {"form": "a layer of C₂H₃O₂ from AcOH, held by O–Si bonds, in place of some of the face's OH (AcOH + OH* → C₂H₃O₂* + H₂O)", "molecules_in_the_cell": 5, "molecules_per_nm2": 3.4, "height_Å": 2.2, "bonds_to_the_face": {"O–Si": {"for_each_molecule": 1.0, "mean_Å": 1.65}}, "hydrogen_bonds": {"the face's O–H to its O": {"for_each_molecule": 0.2, "mean_Å": 1.73}}, "share_of_the_face_hidden_from_above": 0.6, "widest_opening_from_above_Å": 4.5, "widest_opening_with_one_missing_Å": 7.0, "face's_protons_left_in_the_cell": {"O–H": 1}, "energy_of_adding_the_first_eV": {"r²SCAN+rVV10": -0.14, "rev-vdW-DF2": -0.14, "optB88-vdW": -0.2, "HSE06-D3(BJ)": -0.17, "ωB97M-V": -0.16, "spread": "0.06 eV (43%)"}, "loss_by_heat": {"equation": "C₂H₃O₂* + H* → AcOH", "doubts": ["Some of these results are doubtful; see the notes after them."], "reaction_energy_with_the_by_product_in_the_gas_eV": {"r²SCAN+rVV10": 1.58, "rev-vdW-DF2": 1.35, "optB88-vdW": 1.54, "HSE06-D3(BJ)": 1.57, "ωB97M-V": 1.6, "spread": "0.25 eV (16%)"}, "vibrations": "calculated", "log10_rate_per_molecule_per_second": {"r²SCAN+rVV10": [0.2, 3.3, 5.2], "rev-vdW-DF2": [2.6, 4.8, 6.3], "optB88-vdW": [0.8, 3.9, 5.8], "HSE06-D3(BJ)": [0.0, 2.8], "ωB97M-V": [0.0, 3.3, 5.2]}, "notes_on_the_results": {"doubts": ["The step C₂H₃O₂* + H* → AcOH uses up a cell's 1 remaining acidic H, so by itself it can take at most 1 of its 5 molecules, and only thins the layer.", "The layer is crowded, in that its weakest molecule gains 0.3 eV less than a lone one in r²SCAN+rVV10. Any one molecule's loss can relieve that, so a fast loss may only thin the layer."]}}, "loss_by_H₂O": {"equation": "C₂H₃O₂* + H₂O → AcOH + OH*", "doubts": ["Some of these results are doubtful; see the notes after them."], "reaction_energy_with_the_by_product_in_the_gas_eV": {"r²SCAN+rVV10": 0.1, "rev-vdW-DF2": 0.1, "optB88-vdW": 0.23, "HSE06-D3(BJ)": 0.15, "ωB97M-V": 0.18, "spread": "0.13 eV (130%)"}, "vibrations": "calculated", "log10_rate_per_molecule_per_second": {"r²SCAN+rVV10": [2.2, 2.0, 1.9], "rev-vdW-DF2": [1.5, 1.4, 1.3], "optB88-vdW": [1.3, 1.3, 1.2], "HSE06-D3(BJ)": [0.7, 0.7, 0.8], "ωB97M-V": [-0.1, 0.1, 0.3], "spread": [2.3, 1.9, 1.6]}, "notes_on_the_results": {"doubts": ["One of its bonds parts where no saddle was located, so its saddle is that of another stage.", "The layer is crowded, in that its weakest molecule gains 0.3 eV less than a lone one in r²SCAN+rVV10. Any one molecule's loss can relieve that, so a fast loss may only thin the layer."]}}}}, "precursor_on_a_full_layer": {"W(110)": {"cell": "1.48 nm², with 161 atoms in the slab and its layer, 2×2 k-points and a cutoff of 540 eV", "whole_molecule": {"held_by": "bonding of its Hf to an inhibitor's O", "shortest_distances_Å": {"its Hf to an inhibitor's O": 2.2}, "height_of_its_Hf_above_the_undisturbed_layer's_highest_heavy_atom_Å": 2.5, "bader_charge_of_the_bound_molecule_e": -0.09, "binding_energy_eV": {"r²SCAN+rVV10": -1.03, "rev-vdW-DF2": -0.8, "optB88-vdW": -1.0, "spread": "0.23 eV (22%)"}, "vibrations": "estimated", "desorption": {"log10_prefactor_per_second_at_250_C": 18.3, "log10_rate_constant_per_second": {"r²SCAN+rVV10": [6.8, 9.0, 10.5], "rev-vdW-DF2": [9.5, 11.2, 12.3], "optB88-vdW": [7.1, 9.3, 10.7], "spread": [2.7, 2.2, 1.8]}}}, "other_reactions": [{"equation": "[C₂H₃O₂]* + HfCl₄ → Cl* + [C₂H₃O₂]HfCl₃*, where the inhibitor's group is in square brackets", "doubts": ["Some of these results are doubtful; see the notes after them."], "r²SCAN+rVV10": {"reaction_energy_eV": -1.03}, "notes_on_the_results": {"doubts": ["Its saddle wasn't followed down to the reactants and the products.", "Its product's acid group has another O that could also bond to the Hf. That chelate wasn't searched for, and may be lower."]}}]}, "SiO₂": {"note": "These take the layer as given, though r²SCAN+rVV10 doesn't show it to stay at 150 or 250 or 350 °C.", "cell": "1.45 nm², with 126 atoms in the slab and its layer, 1×1 k-points and a cutoff of 540 eV", "whole_molecule": {"held_by": "bonding of its Hf to an inhibitor's O", "shortest_distances_Å": {"its Hf to an inhibitor's O": 2.26}, "height_of_its_Hf_above_the_undisturbed_layer's_highest_heavy_atom_Å": -0.5, "bader_charge_of_the_bound_molecule_e": -0.06, "binding_energy_eV": {"r²SCAN+rVV10": -1.36, "rev-vdW-DF2": -1.12, "optB88-vdW": -1.37, "HSE06-D3(BJ)": -1.37, "ωB97M-V": -1.45, "spread": "0.33 eV (24%)"}, "vibrations": "estimated", "desorption": {"log10_prefactor_per_second_at_250_C": 17.8, "log10_rate_constant_per_second": {"r²SCAN+rVV10": [1.6, 4.7, 6.8], "rev-vdW-DF2": [4.5, 7.1, 8.8], "optB88-vdW": [1.6, 4.7, 6.8], "HSE06-D3(BJ)": [1.5, 6.7], "ωB97M-V": [0.6, 3.9, 6.1]}}}, "fastest_reaction_by_r²SCAN+rVV10_at_250_C": {"equation": "O–H* + HfCl₄ → O–HfCl₃* + HCl", "sort": "exchange of its Cl with the face's O–H", "lengths_at_its_top_Å": {"O–H, parting": 1.53, "H–Cl, forming": 1.38, "Hf–O, forming": 2.15}, "reaction_energy_with_the_by_product_in_the_gas_eV": {"r²SCAN+rVV10": -0.24, "rev-vdW-DF2": -0.1, "optB88-vdW": -0.3, "HSE06-D3(BJ)": -0.29, "ωB97M-V": -0.39, "spread": "0.29 eV (121%)"}, "vibrations": "calculated and from the clean face and estimated", "log10_prefactor_per_second_at_250_C": 13.1, "notes_on_the_results": {"doubts": ["In DFT its products didn't keep the equation's bonds while they lay together on the surface, so only their energy apart is given."]}}, "other_reactions": [{"equation": "[C₂H₃O₂]* + HfCl₄ → Cl* + [C₂H₃O₂]HfCl₃, where the inhibitor's group is in square brackets", "doubts": ["Some of these results are doubtful; see the notes after them."], "r²SCAN+rVV10": {"reaction_energy_with_the_by_product_in_the_gas_eV": 0.09}, "notes_on_the_results": {"doubts": ["Its saddle wasn't followed down to the reactants and the products.", "Its saddle is so flat that the precursor's and the reacting atoms' vibrations show no unstable mode, so it may be only a shoulder.", "In the learned potential its products didn't keep the equation's bonds while they lay together on the surface, so only their energy apart is given.", "Other bonds changed too, or an inhibitor was pushed up, and the energies include that."]}}]}}, "precursor_on_a_layer_with_one_molecule_missing": {"W(110)": {"cell": "1.48 nm², with 154 atoms in the slab and its layer, 2×2 k-points and a cutoff of 540 eV", "whole_molecule": {"held_by": "no bond or hydrogen bond, going by distances", "shortest_distances_Å": {"its Hf to an inhibitor's C": 3.82}, "height_of_its_Hf_above_the_undisturbed_layer's_highest_heavy_atom_Å": 3.8, "bader_charge_of_the_bound_molecule_e": -0.11, "binding_energy_eV": {"r²SCAN+rVV10": -0.37, "rev-vdW-DF2": -0.32}, "vibrations": "estimated", "desorption": {"log10_rate_constant_per_second": {"r²SCAN+rVV10": ["at once", "at once", "at once"], "rev-vdW-DF2": ["at once", "at once", "at once"], "optB88-vdW": [12.2, 13.0, "at once"]}}}, "fastest_reaction_by_r²SCAN+rVV10_at_250_C": {"equation": "[C₂H₃O₂]* + HfCl₄ → Cl* + [C₂H₃O₂]HfCl₃*, where the inhibitor's group is in square brackets", "doubts": ["Some of these results are doubtful; see the notes after them."], "sort": "an attack at the O that anchors the inhibitor, with a ligand going to the face's W", "lengths_at_its_top_Å": {"Hf–Cl, parting": 2.67, "Hf–O, forming": 2.19}, "reaction_energy_eV": {"r²SCAN+rVV10": 0.35, "rev-vdW-DF2": 0.77, "optB88-vdW": 0.52, "spread": "0.42 eV (120%)"}, "vibrations": "estimated", "log10_prefactor_per_second_at_250_C": 11.3, "notes_on_the_results": {"doubts": ["By r²SCAN+rVV10 at 250 °C its product mostly falls back, so its rate rests on the assumed further step, and would be higher if that is quicker."]}}, "other_reactions": [{"equation": "HfCl₄ → HfCl₃* + Cl*", "doubts": ["Some of these results are doubtful; see the notes after them."], "r²SCAN+rVV10": {"reaction_energy_eV": 0.37}, "notes_on_the_results": {"doubts": ["At 250 °C its product mostly falls back.", "The search moved inhibitors by up to 2.4 Å across the face, and the energies include that. No barrier to those moves was calculated, so the layer may block more than this shows."]}}], "notes_on_the_results": {"doubts": ["The precursor binds less strongly here than on the full layer. That layer's pose was tried here too, less the missing molecule, and did worse than there."]}}, "SiO₂": {"note": "These take the layer as given, though r²SCAN+rVV10 doesn't show it to stay at 150 or 250 or 350 °C.", "cell": "1.45 nm², with 121 atoms in the slab and its layer, 1×1 k-points and a cutoff of 540 eV", "whole_molecule": {"held_by": "bonding of its Hf to an inhibitor's O", "shortest_distances_Å": {"its Hf to an inhibitor's O": 2.29}, "height_of_its_Hf_above_the_undisturbed_layer's_highest_heavy_atom_Å": -0.5, "bader_charge_of_the_bound_molecule_e": -0.04, "binding_energy_eV": {"r²SCAN+rVV10": -1.27, "rev-vdW-DF2": -1.01, "optB88-vdW": -1.25, "HSE06-D3(BJ)": -1.24, "ωB97M-V": -1.35, "spread": "0.34 eV (27%)"}, "vibrations": "estimated", "desorption": {"log10_prefactor_per_second_at_250_C": 17.7, "log10_rate_constant_per_second": {"r²SCAN+rVV10": [2.7, 5.5, 7.5], "rev-vdW-DF2": [5.7, 8.0, 9.6], "optB88-vdW": [2.9, 5.7, 7.6], "HSE06-D3(BJ)": [3.0, 5.8, 7.7], "ωB97M-V": [1.7, 4.8, 6.8], "spread": [4.0, 3.2, 2.8]}}}, "fastest_reaction_by_r²SCAN+rVV10_at_250_C": {"equation": "O–H* + HfCl₄ → O–HfCl₃* + HCl", "sort": "exchange of its Cl with the face's O–H", "lengths_at_its_top_Å": {"O–H, parting": 1.53, "H–Cl, forming": 1.36, "Hf–O, forming": 2.08}, "reaction_energy_with_the_by_product_in_the_gas_eV": {"rev-vdW-DF2": -0.32, "optB88-vdW": -0.49, "HSE06-D3(BJ)": -0.51, "ωB97M-V": -0.57}, "desorption_barrier_of_the_by_product_eV": {"rev-vdW-DF2": 0.23, "optB88-vdW": 0.32}, "vibrations": "calculated and from the clean face and estimated", "log10_prefactor_per_second_at_250_C": 13.1}, "other_reactions": [{"equation": "[C₂H₃O₂]* + HfCl₄ → Cl* + [C₂H₃O₂]HfCl₃, where the inhibitor's group is in square brackets", "r²SCAN+rVV10": {"reaction_energy_with_the_by_product_in_the_gas_eV": 0.06}}]}}, "comparison": {"about": "These are calculated steps on ideal slabs, and no forecast of whether or where a film grows, even where the methods agree. A rule that we built on such steps called 22 of 50 published cases of selective deposition rightly (44%), where always saying “no selectivity” gets 25. What follows comes from the same states as the rates above. The precursor's uptake is how often an empty site gains it for at least a second. Where the bound molecule stays that long, every collision is assumed to count, less any that a calculated saddle before that state turns back. Otherwise it's the collisions times the chance of its likeliest reaction that leaves its central atom there. It has a range where a product can fall back or carry that atom off, or where the whole molecule, if it ignored its neighbours, would fill most sites but leaves within a second, as the further step that uses that state up takes a second or no time. Where r²SCAN+rVV10 has a by-product leave within that second, its calculated exit is the further step, and gives no range. By our own criterion the inhibitor stays where a lone molecule takes the layer's form within 100 s at 100 Pa, and then can't return to the gas within a second. A form that loses an H to a metal, or an acidic one to a bare metallic nitride's N or a metal's adsorbed O (whose hop to the metal is assumed), stays instead unless it's over 0.2 eV uphill in free energy, with that H adsorbed or gone as H₂ at 0.1 Pa, and always where we lack the H's energy. The layer is then taken to be complete, unless heat removes one of its molecules, or takes one over the top of a scission on a metal (other than a β hydrogen's), within a second, which may only thin it, and the precursor then has no rate. Nor has it where a form that wouldn't last crosses such a top, or loses one of two fragments other than H, sooner than it returns to the gas. Otherwise, where no form stays the surface is taken to be clean, though a few molecules may still break there, and where only another form does, whose layer wasn't calculated, the precursor has no rate. A layer is full by our own cut-off on what a further molecule gains, and a missing molecule's site is as it was before the inhibitor came. Further bonds, cross-links and reactions of a molecule's leftover ligands are left out, and only a few sorts of loss were searched. A form that has given off a by-product is assumed not to return, though on a hydroxylated oxide it might, by taking a neighbouring OH's proton.", "the_inhibitor's_fate": {"W(110)": {"note": "These leave out a possible way of decomposing, which wasn't searched.", "r²SCAN+rVV10": ["stays", "stays", "stays"], "rev-vdW-DF2": ["stays", "stays", "stays but may not fill its layer"], "optB88-vdW": ["stays", "stays", "stays"]}, "SiO₂": {"r²SCAN+rVV10": ["is thinned by heat", "is thinned by heat", "is thinned by heat"], "rev-vdW-DF2": ["is thinned by heat", "is thinned by heat", "is thinned by heat"], "optB88-vdW": ["is thinned by heat", "is thinned by heat", "is thinned by heat"], "HSE06-D3(BJ)": ["stays", "is thinned by heat", "is thinned by heat"], "ωB97M-V": ["is thinned by heat", "is thinned by heat", "is thinned by heat"]}}, "log10_of_the_precursor's_uptake_on_W(110)_over_that_on_SiO₂": {"without the inhibitor": {"r²SCAN+rVV10": [0.0, 0.0, 0.0], "rev-vdW-DF2": [0.1, 0.4, 1.0], "optB88-vdW": [0.0, 0.0, 0.1], "spread": [0.1, 0.4, 1.0]}}, "at_250_C": {"the inhibitor": "By r²SCAN+rVV10, on W(110) the inhibitor stays, and on SiO₂ it is thinned by heat. On W(110) the layer may decompose far sooner than calculated, by a scission that wasn't searched. On SiO₂ heat removes a better-held molecule of the layer in about 10^-3 s (C₂H₃O₂* + H* → AcOH, +1.6 eV), but that uses up the acidic H, and so only thins it. What that leaves can differ from the calculated gap. On SiO₂ H₂O removes a better-held molecule of the layer in very roughly 10^-2 s (C₂H₃O₂* + H₂O → AcOH + OH*, +0.1 eV). What that leaves can differ from the calculated gap.", "without the inhibitor": "By r²SCAN+rVV10, on W(110) the precursor binds by 3.1 eV and stays, and is assumed to be taken up at every collision, which is an upper limit, as any barrier on its way in is left out. On SiO₂ the precursor is taken up by reacting (O–H* + HfCl₄ → O–HfCl₃* + HCl), at about 10^4 s⁻¹. Its calculated uptake is within tenfold on the two by all 3 methods. It's over 1 s⁻¹ on both by all 3 methods."}}}